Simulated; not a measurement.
{"series": "the step X–H → bare X + H in a nearby bond, in a cell of charge +1 (X is the site's own atom), at the dangling bonds in a stack of HfO₂ on GaAs(110)", "what_changes": "the site", "about": "These values are gathered from the members' own records, and the series may have further members that aren't given here. A pair of members is compared in the methods that have both. The methods disagree on it if two put it in opposite orders, each by more than any stated margin, and it's otherwise too close to tell if one is within that margin. Signs are counted likewise. A percentage is null where the mean size is within the margin. Agreement between methods doesn't show that they're right.", "quantities": [{"quantity": "the reverse barrier, in eV", "methods_and_checks": ["Plane-wave PAW DFT, with waves that fade out about a cutoff of 510 eV and end at 561, the one k-point (¼, ¼, ¼) and 0.01 eV of Gaussian smearing. A learned potential proposed each route, and r²SCAN and HSE06 each relaxed its ends and its elastic band, unless a member's note says otherwise. The other hybrids are single points on HSE06's path, and the other functionals on r²SCAN's. Each member has its own lowest route, so the partner atoms can differ, as well as what the series changes. A route has a start and an end. Each is this route's own local minimum, with the reactants or the products side by side, and their lowest form can lie well under it. Against 10 measured activation energies of H₂'s reaction with dangling bonds and of the H's loss, with zero-point terms, HSE06 was 0.35 eV off on average (16% of their size). That missed our marks, but beat predicting no change between like cases. The others' mean misses were: HISS 0.36 eV (17%), r²SCAN 0.39 eV (18%). At the Si and Ge of a channel, its barriers counted from H₂ in the gas were on average 0.33 eV too low (21%), and its energies to free an H atom 0.48 eV too high (18%). Some of the measured barriers count from H₂ dissolved in the oxide, which could move that first error by 0.1 eV (6%) either way. Those are all in Si, SiGe, SiC or SiO₂, and no other material's, passivant's or step's energy was checked. For HfO₂ on GaAs(110), the HSE06 barrier for holes from GaAs into amorphous HfO₂, as a mean over its interfaces, is 0.92 eV (38%) over the median of 3 laboratories' measurements, which span 0.8 eV. For HfO₂ on GaAs(110), the HSE06 barrier for electrons from the valence edge of GaAs into amorphous HfO₂, as a mean over its interfaces, is 1.04 eV (32%) under one laboratory's measurement. On HfO₂ on GaAs(110): Its faces' As was allowed to bond to the film's metal but not to O, which sets a large dipole. One As atom there is threefold. In HSE06 the film's bands, and probably its defects' levels with them, lie 1.1 eV lower against the channel than on a cation-terminated (001) face, and the barrier for electrons is 1.0 eV in place of 2.1."], "members": [{"member": "a dangling bond on As, backed by three Ga, at H110, 1.2 Å into the GaAs from interface 2, the lower (110) face of GaAs under HfO₂", "note": "In r²SCAN H218 ends on As9 alone, and not midway in a bond. The hybrids' values are single points on r²SCAN's path. In HSE06, HISS and r²SCAN throughout the step a carrier stays in the stack's own bands, or on atoms further from the site, so the reacting atoms have another charge than the cell's, and the energies have no correction.", "HSE06": 1.45, "HISS": 1.66, "r²SCAN": 1.38}, {"member": "a dangling bond on Ga, backed by three As, at H103, 1.0 Å into the GaAs from interface 1, the upper (110) face of GaAs under HfO₂", "note": "In HSE06 and r²SCAN H218 ends on As89 alone, and not midway in a bond.", "HSE06": 0.28, "HISS": 0.28, "r²SCAN": 0.25}], "agreement": {"margin": 0.05, "all methods": {"on_each_member's_sign": {"agree": 2, "disagree": 0}, "on_each_pair's_order": {"agree": 1, "disagree": 0}}, "HISS against HSE06": {"on_each_member's_sign": {"agree": 2, "disagree": 0}, "on_each_pair's_order": {"agree": 1, "disagree": 0}, "mean_difference": 0.105, "mean_absolute_difference_as_percent_of_the_mean_size": 12.1, "mean_absolute_difference_in_changes_between_members_as_percent_of_their_mean_size": 17.9}, "r²SCAN against HSE06": {"on_each_member's_sign": {"agree": 2, "disagree": 0}, "on_each_pair's_order": {"agree": 1, "disagree": 0}, "mean_difference": -0.05, "mean_absolute_difference_as_percent_of_the_mean_size": 5.8, "mean_absolute_difference_in_changes_between_members_as_percent_of_their_mean_size": 3.4}}}]}